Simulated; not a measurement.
{"formula": "Ba2V3HP6O22", "space_group": "P-1", "property": "refractive index and optical absorption", "method": {"name": "r²SCAN+U by independent particles, moved to HSE06's gap, without excitons, local fields, phonons or spin–orbit coupling", "program": "dft", "known_error": "We have no test on magnets, and in our tests on 54 other crystals with direct gaps over 1.2 eV, it missed the refractive index measured below the gap by 3% on average."}, "notes": ["The onsets share the error of HSE06's gap. In our tests on seven magnetic oxides of Ti or V, HSE06's gap was 0.9 to 2.2 eV wider than the measured one.", "Coordinates of k are in the reciprocal axes of the conventional cell.", "The remaining notes are on the crystal's structure and ground state.", "In our tests on oxides, the gap in r²SCAN with a U missed measured ones by 0.5 eV on average, and was about as often too wide as too narrow.", "r²SCAN+U can choose the wrong magnetic order, or give one to a crystal that really has none."], "caution": "Some of these results are doubtful; see the notes after them.", "values": {"refractive_index_at_long_wavelengths": 1.69, "electronic_permittivity": 2.86, "refractive_index_at_589_nm": 1.71, "refractive_index_at_589_nm_by_polarisation": {"at 17° from c": 1.7, "at 16° from b": 1.72, "at 13° from a": 1.72}, "birefringence_at_long_wavelengths": 0.019, "birefringence_at_589_nm": 0.023, "abbe_number": 38, "onset_of_direct_absorption_at_1_per_μm_eV": 3.17, "onset_above_band_gap_eV": 0.02, "onset_of_direct_absorption_at_10_per_μm_eV": 5.41, "direct_absorption_at_589_nm_per_μm": 0, "efficiency_of_an_ideal_solar_cell_0.5_μm_thick_by_direct_absorption_percent": 2.3}, "structure": {"cell": {"a": 4.846, "b": 7.946, "c": 11.333, "alpha": 88.58, "beta": 89.42, "gamma": 87.16}, "sites": [["Ba", "2i", 0.2688, 0.9942, 0.3229], ["V", "1a", 0, 0, 0], ["V", "2i", 0.2815, 0.5051, 0.297], ["H", "1h", 0.5, 0.5, 0.5], ["P", "2i", 0.1813, 0.7052, 0.5507], ["P", "2i", 0.234, 0.3031, 0.8424], ["P", "2i", 0.4747, 0.2427, 0.0746], ["O", "2i", 0.0134, 0.436, 0.8102], ["O", "2i", 0.0799, 0.3194, 0.3743], ["O", "2i", 0.1349, 0.1235, 0.8465], ["O", "2i", 0.1313, 0.6811, 0.4188], ["O", "2i", 0.2319, 0.7981, 0.9652], ["O", "2i", 0.2718, 0.8838, 0.5702], ["O", "2i", 0.3067, 0.0845, 0.0922], ["O", "2i", 0.3247, 0.3532, 0.9718], ["O", "2i", 0.4095, 0.5659, 0.5863], ["O", "2i", 0.4628, 0.3403, 0.1862], ["O", "2i", 0.4901, 0.307, 0.7619]], "relaxed_in": "r²SCAN+U (U = 1 eV on V)", "starting_structure": "a calculated one from the Materials Project"}, "ground_state": {"method": "r²SCAN+U", "program": "dft", "energy_above_hull_meV_per_atom": 0, "magnetic_order": "ferromagnetic", "kind_of_order_is_decided_in_this_method": false}, "notes_on_the_results": {"notes": ["Every transition is moved up by 1.60 eV, which makes the least direct gap 3.17 eV, as in HSE06. The band gap in HSE06 is 3.14 eV, and without phonons nothing is absorbed between the two.", "The transition across r²SCAN+U's least direct gap, at the zone-boundary point k = (0.5, 0, 0.5), is weak: its Kane energy 2|p|²/m is 0.02 eV, as a mean over polarisations. That is summed over the 2 transitions within about 0.03 eV of the lowest. No transition at that point up to 3.0 eV higher has a mean Kane energy of 1 eV.", "Some polarisation reaches 1 per μm at 3.17 eV, and each has done so by 3.60 eV. But they don't all reach it at once until 5.16 eV.", "Up to 10 eV, the mean ε₂, smoothed, has peaks of 0.23 at 3.5 eV, 0.89 at 5.5 eV, 0.85 at 6.8 eV and 1.7 at 8.4 eV.", "Sunlight (AM1.5G) offers 1.2 mA/cm² above the band gap of 3.14 eV, of which a film 500 nm thick on a mirror, with no reflection at its front, absorbs 0.9. With only the radiative loss of a perfect absorber with that gap, a film's efficiency would be 2.3%. That is as uncertain as the absorption near the edge.", "The shift exceeds the gap that it corrects, so the strength of the absorption near the edge is uncertain. Where that absorption is strong, the index is uncertain too, even at long wavelengths. In a magnet one shift for all transitions is crude, and those within an ion's own shell, which colour many such crystals, are missing.", "The remaining notes are on the crystal's structure and ground state.", "The magnetic order is undecided, since the lowest states are too close to rank with confidence."]}, "run_times": {"this_property": ["HSE06 single point with band energies (34 atoms, 20 k-points, bands at 6 k-points, spin-polarised): 1.8 min on 16 vCPUs (AMD EPYC).", "r²SCAN+U single point with independent-particle optics, 2 runs (34 atoms, 128 k-points, spin-polarised): 4.8 min (1 k-point for the optics, 72 empty bands) and 36 min (121 empty bands) on 16 vCPUs (AMD EPYC).", "Together these used 11 vCPU-hours."]}}